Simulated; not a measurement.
{"formula": "K2Si4O9", "space_group": "P-1", "property": "band gap", "method": {"name": "HSE06, without phonons or spin–orbit coupling, but for the values that name the coupling", "program": "dft"}, "notes": ["Coordinates of k are in the reciprocal axes of the conventional cell."], "structure": {"cell": {"a": 4.936, "b": 8.368, "c": 12.13, "alpha": 70.93, "beta": 89.74, "gamma": 89.05}, "sites": [["K", "2i", 0.2364, 0.4348, 0.1385], ["K", "2i", 0.2576, 0.9127, 0.6524], ["Si", "2i", 0.2048, 0.9418, 0.1459], ["Si", "2i", 0.2098, 0.6991, 0.3993], ["Si", "2i", 0.2842, 0.3174, 0.4462], ["Si", "2i", 0.2945, 0.8302, 0.9373], ["O", "2i", 0.0996, 0.2713, 0.5662], ["O", "2i", 0.1076, 0.9942, 0.86], ["O", "2i", 0.2317, 0.2052, 0.368], ["O", "2i", 0.2425, 0.8074, 0.0761], ["O", "2i", 0.2424, 0.5206, 0.3757], ["O", "2i", 0.2485, 0.6649, 0.9073], ["O", "2i", 0.2858, 0.8495, 0.2812], ["O", "2i", 0.3924, 0.1046, 0.0923], ["O", "2i", 0.4022, 0.7096, 0.5039]], "relaxed_in": "r²SCAN", "starting_structure": "a calculated one from the Materials Project"}, "values": {"band_gap_eV": 6.27, "gap_type": "indirect", "valence_top_at": "zone-boundary point k = (0, 0.5, 0.5)", "conduction_bottom_at": "Γ", "least_direct_gap_eV": 6.36, "least_direct_gap_at": "Γ", "band_gap_with_spin_orbit_eV": 6.27}, "ground_state": {"method": "r²SCAN", "program": "dft", "energy_above_hull_meV_per_atom": 0, "band_gap_eV": 5.2, "magnetic_order": "none"}, "notes_on_the_results": {"notes": ["Spin–orbit coupling doesn't change the gap in r²SCAN on this structure, and so is taken not to change HSE06's."], "on_the_method": {"known_error": "In our tests on 19 crystals other than halides to which it gave over 6 eV, HSE06 missed the measured gap, mostly an edge of absorption, by 0.65 eV on average, and was usually too narrow."}}, "run_times": {"this_property": ["HSE06 single point with band energies (30 atoms, 18 k-points, bands at 6 k-points): 40 s on 16 vCPUs (AMD EPYC).", "r²SCAN+SOC single point with band energies (30 atoms, 24 k-points, with a search for the band edges over many further k-points): 29 s on 16 vCPUs (AMD EPYC).", "Together these used 18 vCPU-minutes.", "Of these, the runs added for a study of the band edges with spin–orbit coupling (methods run: r²SCAN+SOC) used 7.7 vCPU-minutes.", "A calculation may also rest on runs that weren't added for it."]}}